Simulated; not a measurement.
{"formula": "Ba3NpN4", "space_group": "Pmn2_1", "property": "effective masses", "method": {"name": "r²SCAN without spin–orbit coupling or phonons, as the bare bands' conductivity masses, averaged over each edge's carriers at 300 K", "program": "The DFT code and BoltzTraP2 26.3.1", "known_error": "We have no test on magnets or on f bands, whose masses depend strongly on the functional."}, "notes": ["A carrier's mass is the harmonic mean over directions.", "The distance to the next band is the least at one k-point, among the states within 0.1 eV of the edge.", "The moments are held in their order, which a real crystal may have lost at 300 K. Another order, even of nearly the same energy, can halve or double a heavy mass.", "Values are capped at 50 mₑ. A heavier mass is only rough, and the interpolation's noise can make it far too light.", "In reality an actinide's 5f bands are much changed by spin–orbit coupling and by correlation, which are left out, so the figures for any edge that is made of them are only a rough guide.", "The remaining notes are on the crystal's structure and ground state.", "A partly filled 5f shell has several states in r²SCAN, and a calculation can end in one that is up to 0.1 eV per atom above the lowest, with another gap and another ranking of the magnetic orders.", "The ground state's moments on neptunium are the spins alone, without the orbital moments that spin–orbit coupling brings. The real moments on neptunium, and their order, may be quite different, or they may vanish.", "r²SCAN puts the filled 5f levels of neptunium too high and the empty ones too low, so the real gap may be much wider than r²SCAN's.", "With spin–orbit coupling a gap in r²SCAN is usually too narrow, so it needn't be nearer the real one than the gap without.", "r²SCAN can choose the wrong magnetic order, or give one to a crystal that really has none."], "caution": "Some of these results are doubtful; see the notes after them.", "values": {"electron_mass_mₑ": 2.5, "electron_masses_by_direction_mₑ": {"along c": 1.6, "along b": 1.8, "along a": "over 50"}, "electron_density_of_states_mass_mₑ": 5.1, "effective_density_of_conduction_states_at_300_K_per_cm3": 2.9e+20, "distance_to_the_next_conduction_band_of_its_spin_eV": 0.04, "hole_mass_mₑ": 0.89, "hole_masses_by_direction_mₑ": {"along a": 0.42, "along c": 1.8, "along b": 2.2}, "hole_density_of_states_mass_mₑ": 1.1, "effective_density_of_valence_states_at_300_K_per_cm3": 3.1e+19, "distance_to_the_next_valence_band_of_its_spin_eV": 0.33}, "structure": {"cell": {"a": 10.995, "b": 5.489, "c": 5.462}, "sites": [["Ba", "2a", 0, 0.243, 0], ["Ba", "4b", 0.2498, 0.7459, 0.0008], ["Np", "2a", 0, 0.7292, 0.5187], ["N", "2a", 0, 0.3449, 0.4955], ["N", "2a", 0, 0.7347, 0.9063], ["N", "4b", 0.1804, 0.753, 0.4995]], "relaxed_in": "r²SCAN", "starting_structure": "a calculated one from the Alexandria database"}, "ground_state": {"method": "r²SCAN", "program": "dft", "energy_above_hull_meV_per_atom": 6, "magnetic_order": "antiferromagnetic"}, "notes_on_the_results": {"notes": ["Electrons: 1.63 mₑ along c, 1.78 along b and 1200 along a, with a harmonic mean of 2.55. Their density-of-states mass, with all bands and valleys, is 5.12 mₑ. At the edge's own wavevector, the next band of its spin lies 0.25 eV higher. Among the states within 0.1 eV of the edge, that vertical distance falls to about 0.04 eV.", "The gap of these bands, 0.55 eV, is well under HSE06's, 1.59, so their edges may be other states than the real ones, or have other shapes.", "The magnetic cell is twice as large as the crystal's primitive cell. That folds the bands, so the next band can be the same one, brought from another wavevector."]}, "run_times": {"this_property": ["r²SCAN single point with band energies, 6 runs (32 atoms, 72 k-points, spin-polarised): from 2.5 min (bands at 40 k-points) to 20 min (bands at 260 k-points) on 16 vCPUs, summing to 61 min.", "BoltzTraP2, band interpolation and Boltzmann transport (32 atoms, 14 bands, 516 irreducible k-points): 9 s on 4 vCPUs (AMD EPYC).", "Together these used 16 vCPU-hours."]}}